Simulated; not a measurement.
{"formula": "CuGaSe2", "space_group": "I-42d", "property": "dielectric response", "method": {"name": "r²SCAN perturbation theory, at 0 K", "program": "dft", "known_error": "In our tests against measurements, in r²SCAN, electronic permittivities were typically 5% off (81 crystals)."}, "notes": ["The remaining notes are on the crystal's structure and ground state.", "r²SCAN puts Cu's and Ag's filled d levels too high, so such a compound's gap is typically 0.6 to 1.1 eV too narrow, and can close."], "caution": "Some of these results are doubtful; see the notes after them.", "values": {"static_permittivity": null, "electronic_permittivity": null, "ionic_permittivity": null, "refractive_index": null, "principal_refractive_indices": null, "birefringence": null, "reflectance_below_the_gap": null, "electronic_polarisability_Å3_per_formula_unit": null, "static_permittivity_tensor": null, "electronic_permittivity_tensor": null, "born_charges_e": null, "infrared_active_frequencies_cm-1": null, "permittivity_that_each_adds": null, "other_optical_frequencies_cm-1": null, "highest_polar_longitudinal_frequency_cm-1": null}, "structure": {"cell": {"a": 5.608, "c": 11.097}, "sites": [["Cu", "4a", 0, 0, 0], ["Ga", "4b", 0, 0, 0.5], ["Se", "8d", 0.2464, 0.25, 0.125]], "relaxed_in": "r²SCAN", "starting_structure": "a measured one from the Crystallography Open Database"}, "measured": ["The measured highest infrared-active phonon that isn't an LO mode is 257 cm⁻¹, by infrared spectroscopy (quoted by Syrbu et al., Fizika i Tekhnika Poluprovodnikov, 1997).", "A measured frequency includes anharmonicity, which a harmonic one leaves out, and a mode that the measurement doesn't see can lie higher."], "ground_state": {"method": "r²SCAN", "program": "dft", "energy_above_hull_meV_per_atom": 0, "magnetic_order": "none"}, "notes_on_the_results": {"notes": ["The numbers that follow are only as calculated, and are too unsure to count as results. The response to a field didn't converge with the k-points. The DFT code puts the error of ε∞ at 0.76.", "Electronic permittivity ε∞, with the ions held: 9.55 in the plane of a and b and 9.72 along c, with a mean of 9.61. Well below the gap and above the vibrations, the mean gives a refractive index of 3.100, and the birefringence is 0.027, with the higher index for a field along c.", "Born charges in e, as means over directions: Cu +0.89, Ga +2.68, Se −1.78 (principal values −2.67, −1.48 and −1.20).", "Static permittivity, with the ions free and the cell held: 11.7 in the plane of a and b and 12.6 along c, with a mean of 12.0. Of the 2.37 that the ions add to the mean permittivity, 0.57 comes from the vibration at 236 cm⁻¹ (kinetic energy 55% Se and 45% Ga), 0.54 from that at 241 cm⁻¹ (61% Ga and 39% Se) and 0.51 from that at 240 cm⁻¹ (61% Se and 39% Ga). The lowest vibration that adds 0.1 or more is at 189 cm⁻¹ (56% Se and 37% Cu), and adds 0.38. The polar vibrations' mean frequency, weighted by what each adds and taken over inverse squares, is 219 cm⁻¹. That leaves out those under 154 cm⁻¹, which together add only 0.06.", "Optical vibrations at Γ, without the longitudinal shift, in cm⁻¹: 66* (×2), 83*, 92, 96* (×2), 154* (×2), 174, 180, 182, 189*, 191* (×2), 201, 236* (×2), 240*, 241* (×2), 245. Those marked * are infrared-active. The lowest optical vibration's kinetic energy is 54% Cu and 37% Se, and the highest one's 55% Ga and 45% Se. With the field that a long polar wave brings, the highest frequency in any direction is 261 cm⁻¹, and that vibration's kinetic energy is 54% Se and 46% Ga."]}, "run_times": {"this_property": ["r²SCAN DFPT Γ-point phonons, permittivity and Born charges with their ground state (8 atoms, 245 k-points, 672-point k-mesh for the field's response in a reduced basis): 9.4 min on 16 vCPUs (AMD EPYC).", "r²SCAN DFPT permittivity and Born charges with their ground state (8 atoms, 864 k-points, 1,728-point k-mesh for the field's response in a reduced basis): 8.6 min on 16 vCPUs (AMD EPYC).", "Together these used 4.8 vCPU-hours."]}}